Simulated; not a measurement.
{"formula": "BaAg3", "space_group": "Pmmn", "property": "optical response and colour of a metal", "method": {"name": "r²SCAN", "program": "dft", "known_error": "In our tests on 21 metals, its reflectance near 633 nm missed the measured one by 4 percentage points in the median, but by 19 to 28 in copper, TiN and AuAl₂, and in an earlier test by 38 in VN."}, "notes": ["The spectrum is that of independent particles, without local fields or spin–orbit coupling. The free electrons' damping isn't calculated, but taken as 0.1 eV. The transitions between bands are smeared by 0.1 eV, and their lifetimes, which would smooth peaks and dips, are left out.", "A reflectance is a flat surface's at normal incidence, and the colour is that of its mirror reflection in daylight. They and ε are means over polarisations. The film is free-standing and has that mean ε, and the sunlight is AM1.5G. The sphere is far smaller than the wavelength, and a value for a range is a mean over photon energy.", "r²SCAN puts the filled d bands of Ag too high, so any transitions from them begin too low, in a true metal by some tenths of an eV.", "The lowest plasmon is taken as the first energy at which ε₁ rises through zero with an ε₂ under 2, or under 5 if that zero is sharp. The strongest peak of energy loss can lie far higher."], "caution": "The crystal's structure or ground state is in some doubt; see the notes after the results.", "values": {"unscreened_plasma_energy_of_free_electrons_eV": 4.11, "least_unscreened_plasma_energy_over_polarisations_eV": 2.02, "polarisation_of_plasmon_and_onset": "along a", "lowest_plasmon_eV": 3.68, "interband_onset_eV": null, "width_of_clear_window_above_plasmon_eV": 0.0, "reflectance_percent": {"450 nm": 61, "550 nm": 64, "633 nm": 69, "650 nm": 69}, "permittivity_at_633_nm": {"ε1": -9.7, "ε2": 10}, "interband_ε2": {"0.5 eV": 65, "0.75 eV": 34, "1 eV": 21, "1.25 eV": 19, "1.5 eV": 17, "2 eV": 9.4, "3 eV": 3.9, "5 eV": 4.1}, "plasmonic_quality_−ε1/ε2_at_633_nm": 0.94, "colour_CIELAB": {"L*": 84, "a*": 2, "b*": 3, "C*": 4}, "sunlight_absorbed_by_an_opaque_piece_percent": 34, "daylight_through_a_10_nm_film_percent": 43, "width_of_hyperbolic_range_eV": 0.0, "absorption_of_a_small_sphere_in_water_um2_per_um3": {"400 to 700 nm": 42, "700 to 1350 nm": 5.1}, "mean_interband_ε2_from_800_to_2500_nm": 28}, "structure": {"origin_choice": 2, "cell": {"a": 4.752, "b": 7.378, "c": 6.177}, "sites": [["Ba", "2a", 0.25, 0.25, 0.1397], ["Ag", "2b", 0.25, 0.75, 0.3367], ["Ag", "4e", 0.25, 0.0508, 0.6243]], "relaxed_in": "r²SCAN", "starting_structure": "a calculated one from the Alexandria database"}, "ground_state": {"method": "r²SCAN", "program": "dft", "energy_above_hull_meV_per_atom": 46, "magnetic_order": "none"}, "notes_on_the_results": {"notes": ["The free electrons' plasma energy is 4.11 eV (5.3 along a, 4.3 along b and 2.0 along c). The plasmon is given for light polarised along a, where the crystal conducts best. With the transitions between bands, the lowest plasmon lies at 3.68 eV, where that polarisation's ε₁ rises through zero and ε₂, with the free electrons' part, is 1.9. By axis, the lowest plasmons are: 3.68 eV along a, 7.47 eV (a zero at 3.93 eV is too damped) along b and none under 8 eV (a zero at 0.38 eV is too damped) along c.", "Up to 8 eV, the mean ε₂ of the transitions between bands has a local peak of 4.2 at 5.3 eV. For light polarised along a, the ε₂ of the transitions between bands is already over 1 at 0.3 eV, the lowest energy that is looked at, so no onset is given. It is over 1 at the plasmon, so no clear window, in which it would stay under 1, opens there.", "At 633 nm, by axis, ε is −13 + 5.6i along a, −12 + 12i along b and −4.4 + 13i along c. Depending on the polarisation, it reflects 82% along a, 70% along b and 55% along c, a contrast of 27 points.", "Between 0.5 and 5 eV, a small sphere of it in water absorbs with its most prominent peak at 3.10 eV, where its cross-section for each volume is 115 μm² per μm³ and ε is −3.1 + 1.7i for the polarisation that absorbs most. The sphere's plasmon needs ε₁ near −3.5 and a small ε₂.", "From 0.38 eV to 1.58 eV, ε₁ is negative for one polarisation and positive for another, and that is the widest of several such stretches. But to count as hyperbolic it has to be larger in size than ε₂ in both, and no such range is 0.05 eV wide. Within that stretch it comes nearest at 0.87 eV, where ε is −61 + 35i along a, −35 + 29i along b and 14 + 19i along c.", "The remaining notes are on the crystal's structure and ground state.", "Another structure of this formula, one from Alexandria in space group R-3m, lies 18 meV per atom below the crystal."]}, "run_times": {"this_property": ["r²SCAN single point with independent-particle optics (8 atoms, 280 k-points, 140-point k-mesh for the optics, 138 bands, k·p interpolation between the k-points): 1.7 min on 4 vCPUs (Intel Xeon)."]}}